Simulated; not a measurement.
{"material": "amorphous SiO₂/largely crystalline HfO₂ with an oxide layer of 75% Ta and 25% Sc", "family": "dipole layers between amorphous silica and largely crystalline hafnia", "design": {"dopant": "Sc", "codopant": "Ta", "share": 75}, "added_cations_1e14_per_cm2": {"Sc": 1.81, "Ta": 5.44}, "method": "Learned potentials made this structure. NEP89 quenched the two films, and PET-MAD relaxed them, and then, with every mass set to 25 u, melted the middle of the stack at 5000 K, held it at 3200 K for 4.5 ps, cooled it to 1400 K in 9 ps and then to 100 K, and relaxed it. r²SCAN at 500 eV (PAW, Γ point, dipole correction) then relaxed it for up to 12 steps, towards 0.12 eV/Å. Atoms tagged 0 stayed where the potentials put them, and those tagged 2 moved as one body. The undoped stacks' and crystalline oxides' values were calculated beforehand in the DFT code, with the same PAW files. A threshold shift is the vacuum step of a blank, which is the same stack with a layer of HfO₂, less this stack's.", "check_against_measurements": "This method missed its check: for six elements, differences between mean shifts were 0.32 V off, where 0.25 was allowed and predicting no change gives 0.44. That supports a large change's direction, and not its size. The other quantities are unchecked. Measured with Sc alone, in other stacks: −0.05 V for a whole film of its oxide, with fixed charge taken out (Adachi et al., ECS Transactions 11(4), 157, 2007).", "limits": "There is no silicon channel, gate metal or fixed charge, and the layer was put at the interface by hand. The potentials have no explicit long-range electrostatics. PET-MAD's energies favour large dipoles more than r²SCAN's do, so it probably exaggerates differences between layers. The slab's free faces can set its gap. The melt's height is fixed by an assumed volume for each oxide, which the added thickness mostly repeats.", "note": "This is one small glass. Its step scatters from glass to glass by 0.6 to 1.2 V, depending on the layer, so only the mean of many is a prediction. A state's shares are as the DFT code divides it among the atoms, and another division would give other shares.", "zero_of_the_shifts": "The blank only adds HfO₂ to HfO₂, which should shift nothing, yet its vacuum step lies 0.26 ± 0.05 V from that of the stack with no layer, for an unknown cause. So the zero of these shifts is unsure by about that much, and those from the blank were mostly more negative than the measured ones. This layer's mean shift is negative from the blank and positive from the stack with no layer, so the calculation doesn't show which way it moves a threshold.", "threshold_shift_of_all_cells_V": {"mean": -0.075, "standard_error": 0.071, "cells": 124, "mean_from_the_stack_with_no_layer": 0.193}, "r2SCAN": {"vacuum_step_hafnia_less_silica_eV": -1.607, "slab_gap_eV": 4.25, "highest_filled_state_shares": {"O": 0.95, "Si": 0.0, "Hf": 0.04, "Ta": 0.01, "Sc": 0.0}, "lowest_empty_state_shares": {"O": 0.3, "Si": 0.01, "Hf": 0.04, "Ta": 0.51, "Sc": 0.14}, "threshold_shift_V": 0.581, "largest_force_left_eV_per_angstrom": 0.099, "dopants": {"Sc": {"effective_coordination_number": 4.66, "oxygen_bond_angstrom": 2.059, "share_of_its_oxygens_on_Si": 0.38, "share_of_its_oxygens_on_Hf": 0.12}, "Ta": {"effective_coordination_number": 4.66, "oxygen_bond_angstrom": 1.905, "share_of_its_oxygens_on_Si": 0.13, "share_of_its_oxygens_on_Hf": 0.52}}, "Si_O_Si_bridges": 44, "oxygens_on_one_Si": 8, "O_O_bonds": 0}, "structure_from_the_learned_potentials": {"cell_angstrom": [10.5, 10.5, 30.0], "elements": "O Si O Si O O O O O O Si O Si O O O O Si O Si O O O Si O O Si O O O O Si Si Si O O Si O Si O O O O O O O Si Si Si O Si O Si Si O Si O O O O Si O Si Si O O O O O O Si O O Hf O O O O O O O Hf O O Hf O O Hf Hf Hf Hf O O O O O Hf O O O O O Hf O Hf Hf Hf O Hf O Hf Hf O O O Hf O Hf Hf O O O O Hf O O O O O O Hf O O Hf O O Hf O O Hf Hf O O O O O O Ta O Ta O O Ta O O Ta O O O Sc O O O Ta O O O Sc O Ta", "tags": "10001100010110110101101110011001111100011100111000100111100001000000010011211212221112221112221121211221212112211211211221221222211222112112221111111111111111111111111111", "positions_angstrom": [[1.09, 3.176, 10.415], [8.499, 0.38, 6.659], [6.005, 5.307, 8.252], [9.253, 5.872, 7.194], [8.804, 2.791, 11.486], [7.012, 3.62, 10.037], [2.183, 1.842, 8.44], [8.112, 10.235, 8.103], [0.698, 2.908, 6.52], [6.082, 9.124, 9.61], [9.8, 2.844, 7.367], [9.146, 5.37, 10.782], [0.991, 1.849, 9.518], [5.594, 0.103, 7.633], [2.743, 3.768, 12.251], [9.59, 10.384, 12.06], [1.512, 9.627, 8.109], [6.376, 8.212, 10.896], [10.091, 1.973, 8.703], [8.745, 6.749, 10.061], [4.514, 3.88, 10.188], [7.318, 10.379, 5.647], [7.023, 1.047, 9.901], [3.922, 4.618, 11.523], [4.185, 10.309, 13.096], [7.854, 5.862, 6.362], [1.434, 7.113, 6.345], [1.385, 9.999, 13.13], [2.795, 8.392, 10.072], [1.994, 0.681, 6.08], [9.397, 4.352, 7.733], [8.969, 8.875, 12.032], [0.624, 0.439, 12.036], [1.228, 3.325, 12.02], [9.45, 8.061, 13.327], [4.951, 7.86, 11.546], [5.011, 2.874, 6.444], [5.503, 6.865, 6.144], [4.252, 7.87, 6.152], [7.15, 6.9, 10.376], [2.634, 7.646, 12.625], [1.09, 0.546, 10.493], [9.069, 6.907, 8.458], [4.816, 9.271, 5.436], [9.478, 8.05, 10.728], [3.265, 5.922, 10.794], [9.104, 4.337, 12.057], [2.5, 8.381, 8.5], [2.096, 2.129, 6.836], [8.59, 2.023, 6.637], [3.416, 7.444, 11.218], [5.71, 4.23, 5.863], [5.738, 3.947, 9.128], [8.917, 8.019, 14.884], [8.169, 4.659, 13.314], [7.375, 2.287, 10.879], [0.152, 4.362, 12.59], [1.685, 7.072, 7.965], [0.053, 6.23, 6.226], [9.991, 10.393, 6.353], [1.025, 9.971, 6.579], [4.91, 4.984, 12.729], [6.66, 10.376, 8.815], [6.28, 5.552, 6.651], [3.852, 8.416, 7.619], [5.303, 1.534, 5.562], [3.381, 3.003, 6.41], [5.571, 2.79, 7.989], [1.128, 8.597, 5.75], [0.859, 1.893, 12.713], [5.718, 0.02, 6.01], [2.946, 6.941, 5.659], [7.469, 3.147, 20.41], [8.092, 9.656, 18.647], [6.423, 9.286, 22.744], [6.654, 8.648, 19.774], [1.313, 7.81, 20.195], [6.421, 4.039, 22.745], [8.215, 0.386, 20.719], [8.174, 3.713, 24.556], [8.173, 8.964, 24.557], [4.671, 5.153, 23.039], [4.364, 7.813, 20.125], [1.208, 0.144, 20.936], [10.137, 1.253, 20.418], [9.922, 9.287, 22.741], [1.18, 1.27, 24.504], [8.172, 10.402, 23.031], [1.114, 4.072, 19.189], [2.951, 1.307, 20.352], [8.104, 4.409, 19.069], [9.925, 1.312, 22.55], [4.674, 1.27, 24.503], [2.919, 4.04, 22.746], [9.703, 2.934, 19.211], [9.24, 8.386, 19.571], [4.673, 10.401, 23.032], [4.7, 0.121, 20.926], [1.17, 3.711, 24.564], [2.879, 5.291, 18.953], [2.094, 1.189, 15.632], [6.422, 6.563, 22.554], [2.922, 7.817, 24.135], [4.344, 2.513, 14.019], [2.922, 2.564, 24.131], [4.65, 4.179, 19.248], [9.922, 2.566, 24.132], [7.948, 1.048, 17.176], [0.712, 10.363, 15.035], [1.168, 8.964, 24.558], [1.172, 5.151, 23.038], [10.077, 6.861, 20.381], [6.205, 0.415, 18.722], [2.925, 1.317, 22.543], [3.062, 2.822, 18.654], [2.795, 6.649, 20.477], [4.668, 3.711, 24.559], [6.271, 6.843, 20.444], [4.732, 9.465, 18.99], [9.925, 4.036, 22.745], [8.165, 1.274, 24.501], [1.156, 5.294, 20.939], [1.178, 6.523, 24.507], [1.171, 10.403, 23.03], [0.956, 3.028, 17.31], [2.927, 6.567, 22.551], [2.921, 9.291, 22.749], [9.922, 6.562, 22.554], [8.174, 6.522, 24.509], [8.134, 5.8, 20.758], [6.371, 1.513, 20.461], [6.42, 1.313, 22.545], [4.673, 8.96, 24.557], [6.423, 7.814, 24.136], [6.185, 5.88, 15.716], [4.648, 2.667, 20.556], [9.922, 7.819, 24.133], [9.947, 0.509, 18.49], [7.495, 8.376, 17.259], [6.42, 2.565, 24.129], [8.174, 5.152, 23.036], [4.672, 6.52, 24.513], [6.295, 0.645, 15.068], [1.289, 2.597, 20.502], [6.31, 5.563, 18.886], [9.999, 5.432, 18.925], [6.107, 3.152, 18.178], [9.659, 2.075, 17.25], [2.185, 8.996, 15.384], [6.318, 1.926, 16.697], [9.801, 9.133, 15.658], [4.865, 8.46, 17.266], [2.847, 2.483, 16.706], [4.704, 7.989, 14.661], [3.101, 0.057, 18.853], [3.276, 8.84, 13.924], [3.436, 4.062, 15.973], [8.604, 3.715, 17.023], [6.462, 1.912, 12.182], [4.922, 4.418, 14.615], [6.491, 3.289, 15.395], [7.331, 8.43, 14.707], [8.999, 6.536, 15.491], [6.154, 7.758, 16.053], [4.7, 5.389, 20.924], [10.042, 1.459, 15.564], [7.341, 9.028, 11.922], [8.026, 4.878, 15.266], [4.494, 1.491, 16.792], [5.41, 1.171, 13.551]]}, "structure_after_r2SCAN": {"cell_angstrom": [10.5, 10.5, 30.0], "elements": "O Si O Si O O O O O O Si O Si O O O O Si O Si O O O Si O O Si O O O O Si Si Si O O Si O Si O O O O O O O Si Si Si O Si O Si Si O Si O O O O Si O Si Si O O O O O O Si O O Hf O O O O O O O Hf O O Hf O O Hf Hf Hf Hf O O O O O Hf O O O O O Hf O Hf Hf Hf O Hf O Hf Hf O O O Hf O Hf Hf O O O O Hf O O O O O O Hf O O Hf O O Hf O O Hf Hf O O O O O O Ta O Ta O O Ta O O Ta O O O Sc O O O Ta O O O Sc O Ta", "tags": "10001100010110110101101110011001111100011100111000100111100001000000010011211212221112221112221121211221212112211211211221221222211222112112221111111111111111111111111111", "positions_angstrom": [[1.103, 3.195, 10.414], [8.499, 0.38, 6.659], [6.005, 5.307, 8.252], [9.253, 5.872, 7.194], [8.82, 2.846, 11.499], [7.024, 3.62, 10.018], [2.183, 1.842, 8.44], [8.112, 10.235, 8.103], [0.698, 2.908, 6.52], [6.092, 9.116, 9.597], [9.8, 2.844, 7.367], [9.187, 5.404, 10.775], [0.995, 1.868, 9.517], [5.594, 0.103, 7.633], [2.783, 3.751, 12.26], [9.606, 10.428, 12.022], [1.512, 9.627, 8.109], [6.388, 8.228, 10.9], [10.091, 1.973, 8.703], [8.753, 6.774, 10.059], [4.527, 3.929, 10.202], [7.318, 10.379, 5.647], [7.034, 1.046, 9.915], [3.936, 4.654, 11.544], [4.266, 10.444, 13.208], [7.854, 5.862, 6.362], [1.434, 7.113, 6.345], [1.442, 10.075, 13.121], [2.798, 8.397, 10.075], [1.994, 0.681, 6.08], [9.397, 4.352, 7.733], [8.981, 8.923, 11.996], [0.64, 0.467, 12.023], [1.254, 3.352, 12.017], [9.479, 8.119, 13.287], [4.958, 7.905, 11.559], [5.011, 2.874, 6.444], [5.503, 6.865, 6.144], [4.252, 7.87, 6.152], [7.16, 6.907, 10.398], [2.681, 7.734, 12.679], [1.123, 0.575, 10.492], [9.069, 6.907, 8.458], [4.816, 9.271, 5.436], [9.477, 8.091, 10.695], [3.232, 5.955, 10.855], [9.139, 4.392, 12.062], [2.5, 8.381, 8.5], [2.096, 2.129, 6.836], [8.59, 2.023, 6.637], [3.415, 7.484, 11.256], [5.71, 4.23, 5.863], [5.738, 3.947, 9.128], [9.044, 8.229, 14.863], [8.228, 4.78, 13.322], [7.403, 2.305, 10.877], [0.193, 4.402, 12.585], [1.685, 7.072, 7.965], [0.053, 6.23, 6.226], [9.991, 10.393, 6.353], [1.025, 9.971, 6.579], [4.938, 5.071, 12.721], [6.66, 10.376, 8.815], [6.28, 5.552, 6.651], [3.852, 8.416, 7.619], [5.303, 1.534, 5.562], [3.381, 3.003, 6.41], [5.571, 2.79, 7.989], [1.128, 8.597, 5.75], [0.851, 1.926, 12.716], [5.718, 0.02, 6.01], [2.946, 6.941, 5.659], [7.66, 3.452, 20.464], [8.251, 9.934, 18.667], [6.591, 9.627, 22.771], [6.809, 8.962, 19.797], [1.478, 8.108, 20.209], [6.589, 4.38, 22.772], [8.375, 0.698, 20.754], [8.342, 4.054, 24.583], [8.341, 9.306, 24.584], [4.839, 5.495, 23.066], [4.531, 8.125, 20.136], [1.377, 0.477, 20.966], [10.299, 1.571, 20.446], [10.09, 9.628, 22.767], [1.348, 1.612, 24.53], [8.34, 10.743, 23.057], [1.287, 4.388, 19.207], [3.119, 1.629, 20.374], [8.277, 4.697, 19.104], [10.093, 1.654, 22.576], [4.842, 1.612, 24.53], [3.087, 4.382, 22.773], [9.868, 3.236, 19.242], [9.394, 8.684, 19.618], [4.841, 10.742, 23.058], [4.878, 0.441, 20.944], [1.338, 4.052, 24.59], [3.051, 5.599, 18.977], [2.274, 1.472, 15.64], [6.59, 6.905, 22.581], [3.09, 8.158, 24.162], [4.493, 2.69, 14.115], [3.089, 2.905, 24.158], [4.826, 4.485, 19.273], [10.09, 2.908, 24.158], [8.137, 1.315, 17.212], [0.902, 10.628, 15.016], [1.336, 9.305, 24.584], [1.34, 5.493, 23.065], [10.246, 7.16, 20.402], [6.378, 0.722, 18.734], [3.092, 1.658, 22.57], [3.24, 3.13, 18.686], [2.963, 6.962, 20.492], [4.836, 4.052, 24.586], [6.442, 7.15, 20.465], [4.892, 9.776, 19.005], [10.093, 4.377, 22.771], [8.333, 1.615, 24.528], [1.326, 5.603, 20.962], [1.346, 6.865, 24.534], [1.339, 10.744, 23.057], [1.138, 3.29, 17.345], [3.095, 6.908, 22.578], [3.088, 9.633, 22.776], [10.09, 6.904, 22.58], [8.342, 6.864, 24.536], [8.302, 6.102, 20.789], [6.545, 1.824, 20.487], [6.588, 1.655, 22.572], [4.841, 9.302, 24.584], [6.591, 8.156, 24.162], [6.35, 6.093, 15.741], [4.828, 2.99, 20.59], [10.09, 8.16, 24.16], [10.141, 0.803, 18.532], [7.692, 8.614, 17.301], [6.588, 2.907, 24.156], [8.342, 5.494, 23.063], [4.84, 6.862, 24.54], [6.416, 0.858, 15.166], [1.458, 2.914, 20.514], [6.483, 5.87, 18.908], [10.168, 5.733, 18.945], [6.306, 3.432, 18.238], [9.847, 2.346, 17.276], [2.353, 9.261, 15.421], [6.48, 2.165, 16.767], [9.968, 9.375, 15.536], [5.063, 8.751, 17.289], [3.02, 2.756, 16.732], [4.825, 8.092, 14.72], [3.263, 0.373, 18.885], [3.401, 8.931, 13.958], [3.6, 4.342, 16.008], [8.79, 3.982, 17.047], [6.506, 1.968, 12.198], [5.076, 4.63, 14.639], [6.652, 3.521, 15.462], [7.458, 8.697, 14.752], [9.113, 6.766, 15.523], [6.333, 7.972, 16.104], [4.872, 5.709, 20.944], [10.22, 1.708, 15.6], [7.351, 9.06, 11.914], [8.182, 5.075, 15.285], [4.652, 1.76, 16.891], [5.505, 1.308, 13.637]]}, "run_times": ["melt and quench of 2 cells with the learned potential PET-MAD, 64 runs (170 atoms): 2,195 to 5,505 s each on 4 vCPUs (AMD EPYC, Intel Xeon).", "r²SCAN relaxation, 126 runs (170 atoms): 146 to 971 s each on 16 vCPUs (AMD EPYC, Intel Xeon).", "HSE06 single point, 4 runs (170 atoms): 446 to 531 s each on 16 vCPUs (AMD EPYC)."]}